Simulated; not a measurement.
{"formula": "Ce2AcCuN4", "space_group": "Cmcm", "property": "band gap", "method": {"name": "HSE06, without phonons or spin–orbit coupling, but for the values that name the coupling", "program": "dft", "known_error": "In our three tests on gaps that end in an empty f level, HSE06 without spin–orbit coupling lay 0 to 1.1 eV above the measured optical gap."}, "notes": ["The change that spin–orbit coupling makes to the gap is from HSE06 made self-consistent with it.", "Coordinates of k are in the reciprocal axes of the conventional cell."], "values": {"band_gap_eV": 1.8, "gap_type": "direct", "valence_top_at": "zone-boundary point k = (0, 1, 0)", "conduction_bottom_at": "zone-boundary point k = (0, 1, 0)", "least_direct_gap_eV": 1.8, "band_gap_with_spin_orbit_eV": 1.78, "least_direct_gap_with_spin_orbit_eV": 1.78}, "structure": {"cell": {"a": 3.596, "b": 11.742, "c": 11.725}, "sites": [["Ce", "8f", 0, 0.3674, 0.0572], ["Cu", "4c", 0, 0.8347, 0.25], ["Ac", "4c", 0, 0.1015, 0.25], ["N", "4a", 0, 0, 0], ["N", "4c", 0, 0.4392, 0.25], ["N", "8f", 0, 0.2631, 0.6107]], "relaxed_in": "r²SCAN", "starting_structure": "a calculated one from the Alexandria database"}, "ground_state": {"method": "r²SCAN", "program": "dft", "energy_above_hull_meV_per_atom": 0, "band_gap_eV": 1.23, "band_gap_with_spin_orbit_eV": 1.18, "magnetic_order": "none"}, "run_times": {"this_property": ["HSE06 single point with band energies (16 atoms, 96 k-points, bands at 4 k-points): 6.9 min on 32 vCPUs (Intel Xeon).", "HSE06 single point with band energies (16 atoms, 20 k-points, bands at 1 k-point): 94 s on 16 vCPUs (Intel Xeon).", "HSE06+SOC single point with band energies (16 atoms, 20 k-points, bands at 1 k-point): 11 min on 32 vCPUs (Intel Xeon).", "Together these used 10 vCPU-hours."]}}